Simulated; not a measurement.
{"formula": "CuMn2Cl6", "space_group": "C2/m", "property": "magnetic ground state among collinear orders", "method": {"name": "r²SCAN+U+rVV10 (U = 1.7 eV on Mn)", "program": "dft", "known_error": "On oxides and halides with a U in our tests, it told rightly whether a magnet has a net moment or is an antiferromagnet in 158 of 184, missed measured ordered moments by 0.3 μB on average, and gave an order to 10 of 11 that really have none. Its competing phases and elements may have used any of our builds. Put on one zero, their energies agreed within 0.13 meV per atom in nine of ten, but about one magnetic run in fifty ended in another state."}, "notes": ["The moments are spins alone, and a site's is that within a sphere whose radius is about 0.4 of its atom's shortest bond.", "A label such as Cl1 counts that element's sites, in the structure's order.", "r²SCAN binds monovalent Cu in halides too weakly against divalent Cu and the metal, by 0.3 to 0.5 eV for each Cu atom in our tests against measurement. So it makes the real CuCl, CuBr and CuI unstable, and halides with less Cu too stable."], "caution": "Some of these results are doubtful; see the notes after them.", "values": {"magnetic_order": "antiferromagnetic", "kind_of_order_is_decided_in_this_method": true, "net_moment_μB_per_formula_unit": 0.0, "site_moments_μB": {"Cu": [0.54, -0.54], "Mn": [4.4, -4.4], "Cl1": [0.11, -0.11]}, "list_of_orders": [{"order": "the ground state's order (spins opposed in none of the Cu–Mn pairs at 3.60 Å, all of the Mn–Mn pairs at 3.61 Å, none at 3.81 Å and all of the Cu–Mn pairs at 5.06 Å)", "energy_meV_per_magnetic_atom": -57}, {"order": "spins opposed in half of the Cu–Mn pairs at 3.60 Å, half of the Mn–Mn pairs at 3.61 Å, all at 3.81 Å and all of the Cu–Mn pairs at 5.06 Å", "energy_meV_per_magnetic_atom": -55}, {"order": "Cu opposed to Mn (spins opposed in all of the Cu–Mn pairs at 3.60 Å, none of the Mn–Mn pairs at 3.61 Å, none at 3.81 Å and all of the Cu–Mn pairs at 5.06 Å)", "energy_meV_per_magnetic_atom": -54}, {"order": "parallel spins", "energy_meV_per_magnetic_atom": 0}]}, "structure": {"cell": {"a": 6.348, "b": 10.896, "c": 6.101, "beta": 109.02}, "sites": [["Cu", "2a", 0, 0, 0], ["Mn", "4h", 0, 0.1752, 0.5], ["Cl", "4i", 0.2153, 0, 0.771], ["Cl", "8j", 0.2427, 0.1653, 0.2588]], "relaxed_in": "r²SCAN+U+rVV10 (U = 1.7 eV on Mn)", "starting_structure": "a calculated one from the Alexandria database"}, "ground_state": {"method": "r²SCAN+U+rVV10", "program": "dft", "energy_above_hull_meV_per_atom": 44}, "notes_on_the_results": {"notes": ["By their coarse meshes of k-points, the list's energies can be several meV off.", "The crystal's relaxation moved far from the starting structure.", "The crystal's relaxation began in space group C2/c with 18 atoms in the primitive cell, and ended within 0.03 Å of the higher symmetry of space group C2/m.", "Spins are opposed in all of the Mn–Mn pairs at 3.57 Å and in none of the Cu–Mn pairs at 3.60 Å. The spins form alternating (100) layers, 3.0 Å apart. The pairs that Cl bridges at over 140° are Cu–Cl–Mn at 5.06 Å (176°), all opposed.", "This is the lowest state found from 29 collinear starts. The list's distances and energies, per Cu or Mn atom, are from rougher runs with fewer k-points, on the structure relaxed from parallel spins. With the two compared states relaxed and with the full k-points, this state lies 62 meV per Cu or Mn atom below parallel spins. The list leaves out further states, from −45 up.", "The electrons with a U may settle in several states, and this is the lowest that a search found in this cell.", "The crystal has moments on Cu, which has no U, and in our tests on such compounds the gap in r²SCAN+U+rVV10 was typically a third of HSE06's."]}}